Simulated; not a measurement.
{"material": "amorphous SiO₂/largely crystalline HfO₂ with an oxide layer of 75% Yb and 25% Mg", "family": "dipole layers between amorphous silica and largely crystalline hafnia", "design": {"dopant": "Mg", "codopant": "Yb", "share": 75}, "added_cations_1e14_per_cm2": {"Mg": 1.81, "Yb": 5.44}, "method": "Learned potentials made this structure. NEP89 quenched the two films, and PET-MAD relaxed them, and then, with every mass set to 25 u, melted the middle of the stack at 5000 K, held it at 3200 K for 4.5 ps, cooled it to 1400 K in 9 ps and then to 100 K, and relaxed it. r²SCAN in VASP at 420 eV (PAW, Γ point, dipole correction) then relaxed it for up to 12 steps, towards 0.12 eV/Å. Atoms tagged 0 stayed where the potentials put them, and those tagged 2 moved as one body. A threshold shift is the vacuum step of a blank, which is the same stack with a layer of HfO₂, less this stack's. The learned potential is poor for open 4f shells, so it melted Lu in place of Yb, and only the DFT relaxation tells the two apart. There Yb is trivalent, with its 4f electrons held in the core, so their levels are left out of the gap. Our DFT code has no PAW file of Eu, Gd or Yb with 4f in the core, so VASP calculated these cells. The undoped ones are our DFT code's.", "check_against_measurements": "This method missed its check: for six elements, differences between mean shifts were 0.32 V off, where 0.25 was allowed and predicting no change gives 0.44. That supports a large change's direction, and not its size. The other quantities are unchecked. No measured shift was compared for Yb.", "limits": "There is no silicon channel, gate metal or fixed charge, and the layer was put at the interface by hand. The potentials have no explicit long-range electrostatics. PET-MAD's energies favour large dipoles more than r²SCAN's do, so it probably exaggerates differences between layers. The slab's free faces can set its gap. The melt's height is fixed by an assumed volume for each oxide, which the added thickness mostly repeats.", "note": "This is one small glass. Its step scatters from glass to glass by 0.6 to 1.2 V, depending on the layer, so only the mean of many is a prediction. A state's shares are of its weight inside VASP's PAW spheres, and another division would give other shares.", "zero_of_the_shifts": "The blank only adds HfO₂ to HfO₂, which should shift nothing, yet its vacuum step lies 0.26 ± 0.05 V from that of the stack with no layer, for an unknown cause. So the zero of these shifts is unsure by about that much, and those from the blank were mostly more negative than the measured ones.", "threshold_shift_of_all_cells_V": {"mean": -0.277, "standard_error": 0.067, "cells": 126, "mean_from_the_stack_with_no_layer": -0.003}, "r2SCAN": {"vacuum_step_hafnia_less_silica_eV": 1.076, "slab_gap_eV": 2.856, "highest_filled_state_shares": {"O": 0.94, "Si": 0.0, "Hf": 0.06, "Yb": 0.0, "Mg": 0.0}, "lowest_empty_state_shares": {"O": 0.55, "Si": 0.37, "Hf": 0.0, "Yb": 0.07, "Mg": 0.0}, "threshold_shift_V": -1.81, "largest_force_left_eV_per_angstrom": 0.178, "dopants": {"Mg": {"effective_coordination_number": 4.46, "oxygen_bond_angstrom": 2.074, "share_of_its_oxygens_on_Si": 0.67, "share_of_its_oxygens_on_Hf": 0.33}, "Yb": {"effective_coordination_number": 5.0, "oxygen_bond_angstrom": 2.195, "share_of_its_oxygens_on_Si": 0.61, "share_of_its_oxygens_on_Hf": 0.39}}, "Si_O_Si_bridges": 39, "oxygens_on_one_Si": 17, "O_O_bonds": 0}, "structure_from_the_learned_potentials": {"cell_angstrom": [10.5, 10.5, 29.0], "elements": "O O Si O O O O O O O Si O O O Si Si O O Si Si O O Si Si O O Si O Si Si O Si Si Si Si Si O Si Si O Si O Si O O O O O Si O O O O O O Si O O O O O O O Si O O Si O O O O O O Hf Hf Hf O O O Hf O O O O O Hf O O O Hf Hf Hf O O O Hf O O O O O Hf O O O O O O O Hf O O O O Hf O Hf O O Hf Hf O O O Hf O O O O O Hf O Hf Hf Hf Hf O Hf O O O Hf O Hf O O Yb O O Mg O O O O Yb O Yb O Yb Yb Yb Mg O", "tags": "1010001011010010111101101000001110001111111110101111000010000010000101112211222121112211111212222121121221212212111112122111222222211112111222211111111111111111111", "positions_angstrom": [[8.523, 8.847, 10.128], [10.096, 2.97, 6.177], [0.408, 0.686, 11.326], [10.276, 7.886, 8.3], [8.275, 9.634, 7.657], [0.673, 5.413, 7.419], [8.378, 4.332, 10.686], [6.567, 9.819, 5.512], [1.068, 6.37, 9.895], [1.384, 1.207, 12.502], [7.968, 6.648, 6.526], [0.561, 8.935, 15.623], [10.433, 0.871, 7.722], [6.603, 4.826, 8.518], [4.111, 7.858, 14.767], [10.237, 1.318, 6.167], [4.559, 3.365, 13.297], [1.175, 5.931, 15.378], [6.99, 0.935, 12.822], [2.093, 5.414, 10.718], [8.426, 7.992, 5.67], [3.443, 2.52, 11.183], [4.932, 2.759, 11.87], [3.906, 7.888, 8.076], [3.376, 6.354, 11.221], [9.047, 0.356, 5.542], [1.273, 0.52, 8.552], [5.052, 3.951, 6.696], [8.095, 9.594, 6.044], [8.754, 8.41, 8.609], [5.694, 3.888, 10.923], [4.465, 7.457, 10.93], [3.054, 2.839, 9.626], [2.573, 0.771, 6.013], [4.541, 2.48, 7.147], [5.128, 10.182, 6.177], [4.856, 6.596, 14.03], [0.599, 4.427, 15.276], [8.718, 9.069, 11.724], [7.448, 9.859, 12.444], [6.893, 3.942, 9.858], [3.667, 7.15, 16.255], [4.692, 5.895, 16.748], [2.73, 4.417, 9.588], [1.369, 4.673, 11.92], [2.347, 10.496, 7.448], [6.641, 1.042, 14.388], [4.578, 6.407, 7.927], [9.046, 2.932, 9.899], [5.706, 1.342, 11.878], [5.774, 7.697, 11.68], [10.032, 1.933, 10.652], [7.896, 7.128, 8.095], [5.435, 1.147, 6.859], [3.135, 2.264, 6.351], [9.962, 4.317, 7.139], [8.142, 2.049, 12.624], [4.354, 2.448, 8.754], [2.32, 7.533, 7.837], [6.473, 6.124, 6.169], [8.878, 5.3, 6.416], [1.109, 0.936, 5.332], [4.139, 8.344, 9.633], [0.96, 6.769, 8.312], [9.624, 3.639, 8.586], [4.681, 8.892, 7.062], [5.628, 5.337, 7.32], [1.83, 1.993, 9.058], [3.78, 10.468, 5.253], [9.986, 10.032, 11.997], [2.05, 2.226, 17.965], [1.007, 10.341, 9.995], [5.632, 5.7, 21.736], [6.887, 2.198, 23.318], [0.735, 2.473, 19.507], [8.218, 0.698, 18.68], [8.355, 5.702, 21.923], [5.633, 2.198, 21.736], [5.595, 0.449, 23.692], [1.353, 7.423, 16.726], [5.593, 7.455, 23.692], [1.765, 9.157, 18.046], [4.67, 5.736, 18.304], [9.684, 3.927, 19.958], [0.34, 3.95, 23.684], [9.471, 7.45, 22.211], [4.291, 4.486, 16.051], [9.504, 9.629, 17.989], [10.032, 0.756, 14.956], [2.945, 0.39, 18.216], [0.348, 9.368, 19.552], [6.889, 9.197, 23.318], [4.593, 9.602, 17.791], [3.107, 2.201, 21.932], [5.635, 9.195, 21.734], [9.47, 3.95, 22.21], [0.341, 0.45, 23.685], [8.368, 5.489, 18.427], [8.357, 9.199, 21.924], [6.577, 0.297, 19.687], [9.69, 2.054, 18.141], [4.219, 7.453, 22.222], [8.128, 8.165, 15.532], [8.036, 7.448, 23.741], [2.782, 3.95, 23.744], [6.958, 8.19, 18.633], [5.594, 3.952, 23.693], [7.185, 2.599, 18.765], [8.034, 3.95, 23.736], [1.632, 9.199, 23.318], [4.308, 3.823, 20.102], [0.34, 7.45, 23.685], [2.841, 8.625, 14.176], [1.807, 6.482, 18.541], [8.508, 3.672, 17.669], [4.657, 1.805, 17.679], [5.378, 2.14, 19.531], [0.383, 5.694, 21.728], [8.82, 7.633, 12.452], [1.633, 5.698, 23.316], [6.888, 5.7, 23.317], [9.958, 7.518, 20.101], [4.147, 0.459, 20.008], [9.981, 4.205, 14.036], [9.47, 0.451, 22.212], [3.105, 9.203, 21.932], [2.781, 0.451, 23.747], [3.105, 5.702, 21.93], [0.38, 2.198, 21.73], [8.036, 0.449, 23.739], [4.221, 0.451, 22.223], [1.525, 0.536, 19.75], [9.244, 9.762, 16.018], [5.41, 9.073, 19.523], [7.886, 7.111, 17.35], [4.221, 3.953, 22.221], [1.626, 4.337, 19.674], [3.303, 5.615, 19.669], [4.129, 7.518, 20.141], [0.382, 9.195, 21.73], [8.353, 2.199, 21.924], [1.634, 2.2, 23.316], [2.779, 7.45, 23.745], [10.465, 5.749, 19.32], [7.605, 0.359, 16.759], [3.118, 0.713, 15.874], [5.449, 0.263, 16.119], [9.536, 0.346, 20.166], [10.235, 4.093, 16.613], [2.173, 3.139, 12.973], [7.523, 2.462, 9.5], [10.034, 7.013, 17.458], [6.267, 6.211, 16.317], [1.78, 3.338, 14.924], [1.68, 10.418, 14.543], [7.406, 5.562, 13.479], [8.759, 2.402, 14.604], [5.358, 8.912, 14.929], [6.806, 7.655, 13.73], [9.187, 5.458, 12.509], [5.894, 4.553, 14.6], [3.126, 2.794, 16.399], [7.497, 3.543, 15.912]]}, "structure_after_r2SCAN": {"cell_angstrom": [10.5, 10.5, 29.0], "elements": "O O Si O O O O O O O Si O O O Si Si O O Si Si O O Si Si O O Si O Si Si O Si Si Si Si Si O Si Si O Si O Si O O O O O Si O O O O O O Si O O O O O O O Si O O Si O O O O O O Hf Hf Hf O O O Hf O O O O O Hf O O O Hf Hf Hf O O O Hf O O O O O Hf O O O O O O O Hf O O O O Hf O Hf O O Hf Hf O O O Hf O O O O O Hf O Hf Hf Hf Hf O Hf O O O Hf O Hf O O Yb O O Mg O O O O Yb O Yb O Yb Yb Yb Mg O", "tags": "1010001011010010111101101000001110001111111110101111000010000010000101112211222121112211111212222121121221212212111112122111222222211112111222211111111111111111111", "positions_angstrom": [[8.471, 8.843, 10.105], [10.096, 2.97, 6.177], [0.316, 0.617, 11.278], [10.276, 7.886, 8.3], [8.275, 9.634, 7.657], [0.673, 5.413, 7.419], [8.304, 4.246, 10.663], [6.567, 9.819, 5.512], [1.026, 6.339, 9.879], [1.296, 1.152, 12.426], [7.968, 6.648, 6.526], [0.308, 8.73, 15.345], [10.433, 0.871, 7.722], [6.603, 4.826, 8.518], [3.832, 7.717, 14.442], [10.237, 1.318, 6.167], [4.438, 3.184, 13.202], [0.859, 5.768, 15.13], [6.804, 0.818, 12.681], [2.05, 5.37, 10.689], [8.426, 7.992, 5.67], [3.329, 2.437, 11.106], [4.826, 2.622, 11.767], [3.906, 7.888, 8.076], [3.318, 6.323, 11.152], [9.047, 0.356, 5.542], [1.273, 0.52, 8.552], [5.052, 3.951, 6.696], [8.095, 9.594, 6.044], [8.754, 8.41, 8.609], [5.616, 3.78, 10.867], [4.41, 7.426, 10.906], [3.01, 2.838, 9.573], [2.573, 0.771, 6.013], [4.541, 2.48, 7.147], [5.128, 10.182, 6.177], [4.63, 6.469, 13.741], [0.348, 4.239, 15.168], [8.633, 8.989, 11.713], [7.342, 9.756, 12.393], [6.831, 3.878, 9.831], [3.336, 7.009, 15.91], [4.379, 5.79, 16.451], [2.713, 4.415, 9.525], [1.331, 4.568, 11.849], [2.347, 10.496, 7.448], [6.315, 0.975, 14.194], [4.578, 6.407, 7.927], [8.986, 2.877, 9.847], [5.577, 1.196, 11.652], [5.785, 7.614, 11.54], [9.948, 1.845, 10.576], [7.896, 7.128, 8.095], [5.435, 1.147, 6.859], [3.135, 2.264, 6.351], [9.962, 4.317, 7.139], [7.978, 1.912, 12.513], [4.354, 2.448, 8.754], [2.32, 7.533, 7.837], [6.473, 6.124, 6.169], [8.878, 5.3, 6.416], [1.109, 0.936, 5.332], [4.095, 8.348, 9.624], [0.96, 6.769, 8.312], [9.624, 3.639, 8.586], [4.681, 8.892, 7.062], [5.628, 5.337, 7.32], [1.789, 2.013, 8.984], [3.78, 10.468, 5.253], [9.932, 9.935, 11.956], [1.735, 2.046, 17.717], [0.992, 10.311, 9.966], [5.178, 5.52, 21.414], [6.432, 2.018, 22.995], [0.387, 2.287, 19.215], [7.836, 0.489, 18.38], [7.901, 5.522, 21.6], [5.178, 2.018, 21.413], [5.14, 0.269, 23.37], [1.029, 7.243, 16.519], [5.139, 7.274, 23.369], [1.39, 8.959, 17.797], [4.268, 5.646, 18.003], [9.29, 3.727, 19.584], [-0.114, 3.77, 23.361], [9.017, 7.27, 21.888], [4.056, 4.35, 15.776], [9.123, 9.379, 17.73], [9.804, 0.562, 14.75], [2.564, 0.189, 17.94], [-0.043, 9.19, 19.296], [6.435, 9.016, 22.995], [4.217, 9.421, 17.518], [2.653, 2.021, 21.609], [5.181, 9.015, 21.411], [9.015, 3.77, 21.887], [-0.114, 0.269, 23.362], [8.008, 5.366, 18.204], [7.902, 9.019, 21.601], [6.174, 0.12, 19.353], [9.34, 1.814, 17.853], [3.765, 7.273, 21.899], [7.879, 7.989, 15.332], [7.582, 7.268, 23.418], [2.327, 3.77, 23.421], [6.575, 8.028, 18.404], [5.139, 3.772, 23.37], [6.837, 2.401, 18.514], [7.58, 3.77, 23.413], [1.177, 9.019, 22.995], [3.921, 3.636, 19.773], [-0.115, 7.27, 23.362], [2.625, 8.499, 13.735], [1.45, 6.296, 18.294], [8.209, 3.509, 17.575], [4.339, 1.635, 17.389], [5.018, 1.95, 19.255], [-0.072, 5.514, 21.405], [8.719, 7.544, 12.4], [1.179, 5.518, 22.994], [6.434, 5.52, 22.994], [9.551, 7.342, 19.791], [3.747, 0.293, 19.706], [9.753, 3.961, 13.924], [9.016, 0.271, 21.889], [2.65, 9.022, 21.609], [2.326, 0.27, 23.424], [2.651, 5.522, 21.608], [-0.075, 2.018, 21.407], [7.582, 0.268, 23.416], [3.766, 0.271, 21.9], [1.115, 0.356, 19.445], [9.002, 9.559, 15.782], [5.013, 8.892, 19.251], [7.588, 6.985, 17.161], [3.767, 3.772, 21.898], [1.247, 4.152, 19.416], [2.945, 5.426, 19.389], [3.712, 7.351, 19.842], [-0.073, 9.015, 21.407], [7.898, 2.019, 21.601], [1.179, 2.019, 22.993], [2.325, 7.27, 23.422], [10.124, 5.578, 19.061], [7.324, 0.163, 16.434], [2.807, 0.49, 15.65], [5.127, 0.086, 15.896], [9.111, 0.13, 19.862], [9.985, 3.948, 16.519], [2.092, 3.039, 12.925], [7.475, 2.426, 9.379], [9.717, 6.828, 17.183], [5.974, 6.121, 16.065], [1.562, 3.194, 14.822], [1.417, 10.23, 14.287], [7.264, 5.443, 13.374], [8.531, 2.201, 14.538], [5.077, 8.769, 14.685], [6.592, 7.499, 13.624], [9.075, 5.38, 12.515], [5.77, 4.377, 14.491], [2.9, 2.635, 16.233], [7.261, 3.405, 15.764]]}, "run_times": ["melt and quench of 2 cells with the learned potential PET-MAD, 64 runs (163 atoms): 2,110 to 5,695 s each on 4 vCPUs (AMD EPYC, Intel Xeon).", "r²SCAN relaxation in VASP, 128 runs (163 atoms): 940 to 15,876 s each on 16 vCPUs (AMD EPYC, Intel Xeon).", "HSE06 single point in VASP, 4 runs (163 atoms): 1,570 to 2,206 s each on 16 vCPUs (AMD EPYC)."]}